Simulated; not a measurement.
{"material": "amorphous SiO₂/largely crystalline HfO₂ with an oxide layer of 75% Po and 25% La", "family": "dipole layers between amorphous silica and largely crystalline hafnia", "design": {"dopant": "La", "codopant": "Po", "share": 75}, "added_cations_1e14_per_cm2": {"La": 1.81, "Po": 5.44}, "method": "Learned potentials made this structure. NEP89 quenched the two films, and PET-MAD relaxed them, and then, with every mass set to 25 u, melted the middle of the stack at 5000 K, held it at 3200 K for 4.5 ps, cooled it to 1400 K in 9 ps and then to 100 K, and relaxed it. r²SCAN at 500 eV (PAW, Γ point, dipole correction) then relaxed it for up to 12 steps, towards 0.12 eV/Å. Atoms tagged 0 stayed where the potentials put them, and those tagged 2 moved as one body. The undoped stacks' and crystalline oxides' values were calculated beforehand in the DFT code, with the same PAW files. A threshold shift is the vacuum step of a blank, which is the same stack with a layer of HfO₂, less this stack's.", "check_against_measurements": "This method missed its check: for six elements, differences between mean shifts were 0.32 V off, where 0.25 was allowed and predicting no change gives 0.44. That supports a large change's direction, and not its size. The other quantities are unchecked. No measured shift was compared for Po.", "limits": "There is no silicon channel, gate metal or fixed charge, and the layer was put at the interface by hand. The potentials have no explicit long-range electrostatics. PET-MAD's energies favour large dipoles more than r²SCAN's do, so it probably exaggerates differences between layers. The slab's free faces can set its gap. The melt's height is fixed by an assumed volume for each oxide, which the added thickness mostly repeats.", "note": "This is one small glass. Its step scatters from glass to glass by 0.6 to 1.2 V, depending on the layer, so only the mean of many is a prediction. A state's shares are as the DFT code divides it among the atoms, and another division would give other shares.", "zero_of_the_shifts": "The blank only adds HfO₂ to HfO₂, which should shift nothing, yet its vacuum step lies 0.26 ± 0.05 V from that of the stack with no layer, for an unknown cause. So the zero of these shifts is unsure by about that much, and those from the blank were mostly more negative than the measured ones.", "threshold_shift_of_all_cells_V": {"mean": -0.697, "standard_error": 0.066, "cells": 127, "mean_from_the_stack_with_no_layer": -0.438}, "r2SCAN": {"vacuum_step_hafnia_less_silica_eV": -0.777, "slab_gap_eV": 3.765, "highest_filled_state_shares": {"O": 0.86, "Si": 0.01, "Hf": 0.01, "Po": 0.11, "La": 0.02}, "lowest_empty_state_shares": {"O": 0.49, "Si": 0.01, "Hf": 0.02, "Po": 0.47, "La": 0.01}, "threshold_shift_V": -1.15, "largest_force_left_eV_per_angstrom": 0.18, "dopants": {"La": {"effective_coordination_number": 4.65, "oxygen_bond_angstrom": 2.391, "share_of_its_oxygens_on_Si": 0.4, "share_of_its_oxygens_on_Hf": 0.3}, "Po": {"effective_coordination_number": 3.85, "oxygen_bond_angstrom": 2.087, "share_of_its_oxygens_on_Si": 0.19, "share_of_its_oxygens_on_Hf": 0.52}}, "Si_O_Si_bridges": 44, "oxygens_on_one_Si": 8, "O_O_bonds": 0}, "structure_from_the_learned_potentials": {"cell_angstrom": [10.5, 10.5, 30.0], "elements": "O O O O Si O O Si Si Si O O Si O O O O Si Si O O O O O Si Si O Si O O O O O Si Si Si O Si Si Si Si O O O O O O Si O O O O O O O O O O Si Si Si O O Si O O Si O O O Si O O O O O Hf O O Hf O O O O Hf O O O O O O O Hf O Hf O Hf O O Hf O O Hf Hf Hf Hf O Hf Hf O O Hf O O Hf O O O O O O Hf Hf O Hf O O O O O Hf Hf Hf O O Hf O Hf O O Hf O O O O O O O Po O O Po O O O Po O O O Po La O Po La O Po O", "tags": "10110100000110001001000101100101011111111000110110010101111011101001000121111222212212211111221112221112111221121212212121112112121222221221122211111111111111111111111", "positions_angstrom": [[0.868, 8.094, 10.077], [8.428, 9.501, 7.619], [1.315, 2.55, 9.739], [0.344, 6.027, 13.729], [6.46, 1.243, 6.142], [5.688, 2.851, 18.716], [7.334, 5.438, 5.859], [0.918, 10.482, 6.657], [5.293, 10.36, 8.387], [8.407, 6.592, 6.318], [3.147, 2.494, 6.226], [9.457, 6.227, 9.53], [8.328, 6.828, 10.54], [2.041, 4.934, 6.196], [6.105, 4.55, 8.109], [6.341, 0.931, 7.735], [5.188, 10.435, 9.987], [0.314, 2.493, 8.469], [7.405, 8.448, 8.314], [1.628, 0.048, 10.3], [0.814, 1.424, 7.379], [8.409, 8.034, 5.487], [5.873, 8.886, 7.926], [4.639, 5.453, 10.116], [0.693, 5.272, 7.063], [6.08, 0.299, 11.293], [5.487, 1.553, 12.157], [3.574, 0.929, 6.271], [9.287, 2.164, 8.862], [5.581, 3.054, 10.171], [3.861, 0.274, 7.746], [2.003, 1.791, 12.265], [2.281, 0.068, 5.759], [0.664, 9.549, 9.45], [6.132, 8.186, 13.151], [10.339, 5.766, 12.227], [5.393, 4.43, 12.37], [0.541, 6.549, 9.725], [9.027, 1.038, 10.098], [5.298, 7.081, 15.806], [1.146, 1.48, 10.961], [7.872, 6.982, 7.81], [10.147, 10.115, 5.708], [5.003, 0.852, 5.472], [9.283, 6.965, 11.862], [9.668, 10.113, 9.66], [0.218, 3.897, 7.728], [6.028, 3.042, 11.796], [1.48, 5.487, 16.03], [9.927, 5.966, 6.292], [1.153, 6.205, 8.291], [7.145, 5.775, 10.86], [7.592, 0.254, 5.482], [4.365, 5.728, 15.548], [3.555, 4.084, 8.236], [7.54, 3.036, 12.379], [5.321, 7.09, 12.202], [4.664, 7.933, 17.03], [8.825, 3.528, 13.27], [6.264, 4.364, 6.477], [5.605, 5.738, 11.389], [7.54, 0.74, 10.669], [1.031, 5.796, 11.089], [4.898, 4.13, 9.15], [10.042, 1.488, 11.286], [6.743, 2.852, 6.028], [3.355, 4.049, 6.61], [8.537, 4.566, 14.498], [0.94, 9.397, 7.861], [4.732, 4.597, 5.922], [8.635, 9.6, 6.01], [7.639, 8.206, 9.936], [4.595, 9.572, 22.712], [3.51, 9.514, 18.967], [6.154, 2.512, 15.556], [0.684, 4.314, 20.612], [10.03, 5.609, 15.676], [7.364, 0.826, 24.472], [2.066, 9.571, 22.506], [0.824, 2.573, 24.094], [7.363, 7.828, 24.483], [8.404, 2.503, 18.886], [7.363, 4.321, 24.478], [4.92, 4.327, 24.52], [4.364, 1.044, 18.829], [4.92, 7.821, 24.523], [4.599, 2.575, 22.707], [8.438, 7.784, 20.81], [8.478, 0.871, 20.897], [0.726, 7.905, 20.371], [5.912, 4.314, 20.805], [0.822, 9.924, 18.59], [6.068, 2.573, 24.101], [9.842, 9.572, 22.715], [4.442, 4.348, 19.394], [3.165, 4.36, 20.948], [7.026, 2.559, 20.353], [4.921, 0.825, 24.523], [7.314, 6.081, 22.523], [6.067, 9.572, 24.104], [2.206, 7.818, 14.598], [3.206, 7.777, 20.845], [9.78, 0.858, 19.229], [0.818, 6.073, 24.097], [1.789, 2.559, 20.406], [1.98, 9.609, 20.37], [8.34, 5.993, 18.836], [3.48, 7.823, 22.992], [6.063, 6.074, 24.104], [3.09, 0.93, 17.149], [0.424, 2.521, 18.839], [8.727, 7.825, 23.005], [3.186, 2.764, 18.962], [7.313, 9.574, 22.519], [7.057, 6.069, 20.385], [4.597, 6.075, 22.704], [10.176, 4.327, 24.525], [0.663, 0.769, 20.705], [2.117, 7.826, 24.47], [3.156, 5.991, 18.925], [9.843, 6.076, 22.711], [1.768, 6.081, 20.399], [7.221, 9.637, 20.4], [3.217, 0.867, 20.771], [3.483, 4.324, 22.989], [0.631, 9.889, 13.22], [5.995, 8.012, 20.155], [2.07, 2.576, 22.506], [5.689, 5.872, 18.797], [2.117, 4.32, 24.463], [4.4, 7.618, 18.979], [3.485, 0.823, 22.989], [8.731, 4.325, 23.004], [10.176, 0.824, 24.523], [9.846, 2.577, 22.711], [0.822, 9.571, 24.096], [0.414, 5.949, 18.769], [8.734, 0.824, 23.001], [2.116, 0.821, 24.46], [8.437, 4.324, 20.788], [9.733, 4.198, 19.1], [2.067, 6.08, 22.51], [10.174, 7.821, 24.528], [7.319, 2.579, 22.517], [8.46, 9.804, 18.858], [6.744, 6.455, 16.034], [5.953, 0.73, 20.271], [9.689, 2.294, 13.902], [2.048, 9.788, 16.745], [9.698, 7.415, 16.391], [0.397, 0.156, 15.999], [5.764, 0.557, 15.594], [5.776, 0.307, 17.586], [2.967, 0.01, 14.621], [5.912, 9.604, 12.352], [2.635, 5.553, 14.42], [9.375, 4.36, 17.057], [7.649, 10.464, 15.383], [7.651, 8.038, 13.486], [2.504, 9.186, 13.171], [9.268, 9.13, 14.696], [2.352, 3.449, 14.476], [1.217, 1.772, 14.246], [7.004, 4.272, 16.62], [9.717, 4.291, 12.134], [9.693, 7.65, 18.77], [5.219, 8.153, 14.519]]}, "structure_after_r2SCAN": {"cell_angstrom": [10.5, 10.5, 30.0], "elements": "O O O O Si O O Si Si Si O O Si O O O O Si Si O O O O O Si Si O Si O O O O O Si Si Si O Si Si Si Si O O O O O O Si O O O O O O O O O O Si Si Si O O Si O O Si O O O Si O O O O O Hf O O Hf O O O O Hf O O O O O O O Hf O Hf O Hf O O Hf O O Hf Hf Hf Hf O Hf Hf O O Hf O O Hf O O O O O O Hf Hf O Hf O O O O O Hf Hf Hf O O Hf O Hf O O Hf O O O O O O O Po O O Po O O O Po O O O Po La O Po La O Po O", "tags": "10110100000110001001000101100101011111111000110110010101111011101001000121111222212212211111221112221112111221121212212121112112121222221221122211111111111111111111111", "positions_angstrom": [[0.89, 8.12, 10.066], [8.428, 9.501, 7.619], [1.275, 2.56, 9.776], [0.399, 5.878, 13.666], [6.46, 1.243, 6.142], [5.322, 2.995, 18.494], [7.334, 5.438, 5.859], [0.918, 10.482, 6.657], [5.293, 10.36, 8.387], [8.407, 6.592, 6.318], [3.147, 2.494, 6.226], [9.437, 6.3, 9.572], [8.322, 6.913, 10.607], [2.041, 4.934, 6.196], [6.105, 4.55, 8.109], [6.341, 0.931, 7.735], [5.139, 10.496, 9.97], [0.314, 2.493, 8.469], [7.405, 8.448, 8.314], [1.59, 0.081, 10.336], [0.814, 1.424, 7.379], [8.409, 8.034, 5.487], [5.873, 8.886, 7.926], [4.63, 5.469, 10.075], [0.693, 5.272, 7.063], [6.032, 0.364, 11.264], [5.456, 1.612, 12.161], [3.574, 0.929, 6.271], [9.287, 2.164, 8.862], [5.588, 3.08, 10.186], [3.861, 0.274, 7.746], [1.874, 1.768, 12.363], [2.281, 0.068, 5.759], [0.654, 9.576, 9.455], [5.923, 8.222, 13.048], [10.337, 5.786, 12.172], [5.359, 4.494, 12.356], [0.534, 6.585, 9.712], [8.997, 1.054, 10.093], [5.117, 7.346, 15.743], [1.075, 1.502, 11.011], [7.872, 6.982, 7.81], [10.147, 10.115, 5.708], [5.003, 0.852, 5.472], [9.329, 7.052, 11.892], [9.654, 10.133, 9.658], [0.218, 3.897, 7.728], [6.013, 3.104, 11.812], [1.469, 5.366, 15.978], [9.927, 5.966, 6.292], [1.153, 6.205, 8.291], [7.102, 5.898, 10.925], [7.592, 0.254, 5.482], [4.392, 5.852, 15.492], [3.555, 4.084, 8.236], [7.509, 3.065, 12.413], [5.071, 7.144, 12.117], [4.289, 8.132, 16.882], [8.786, 3.696, 13.231], [6.264, 4.364, 6.477], [5.541, 5.802, 11.367], [7.501, 0.77, 10.649], [1.048, 5.819, 11.058], [4.898, 4.13, 9.15], [9.97, 1.5, 11.314], [6.743, 2.852, 6.028], [3.355, 4.049, 6.61], [8.434, 4.822, 14.362], [0.94, 9.397, 7.861], [4.732, 4.597, 5.922], [8.635, 9.6, 6.01], [7.635, 8.26, 9.936], [4.194, 9.708, 22.503], [3.128, 9.668, 18.752], [6.082, 2.791, 15.289], [0.307, 4.429, 20.435], [10.017, 5.659, 15.602], [6.962, 0.962, 24.263], [1.664, 9.706, 22.297], [0.422, 2.709, 23.885], [6.962, 7.964, 24.275], [8.037, 2.637, 18.698], [6.962, 4.457, 24.269], [4.519, 4.462, 24.312], [3.995, 1.195, 18.496], [4.519, 7.956, 24.314], [4.198, 2.711, 22.498], [8.074, 7.909, 20.586], [8.074, 0.998, 20.684], [0.325, 8.04, 20.167], [5.521, 4.444, 20.582], [0.406, 9.976, 18.374], [5.667, 2.709, 23.892], [9.441, 9.708, 22.506], [4.067, 4.482, 19.164], [2.785, 4.486, 20.72], [6.633, 2.685, 20.129], [4.52, 0.961, 24.314], [6.913, 6.217, 22.314], [5.666, 9.708, 23.895], [2.186, 7.756, 14.516], [2.811, 7.929, 20.634], [9.394, 0.993, 19.029], [0.417, 6.209, 23.888], [1.432, 2.677, 20.191], [1.602, 9.752, 20.171], [7.974, 6.079, 18.648], [3.079, 7.959, 22.783], [5.662, 6.21, 23.895], [2.511, 1.051, 16.944], [0.061, 2.636, 18.639], [8.326, 7.96, 22.796], [2.817, 2.893, 18.725], [6.912, 9.71, 22.31], [6.682, 6.187, 20.178], [4.196, 6.211, 22.495], [9.774, 4.463, 24.316], [0.268, 0.886, 20.492], [1.716, 7.962, 24.261], [2.776, 6.144, 18.729], [9.442, 6.212, 22.502], [1.387, 6.2, 20.197], [6.838, 9.771, 20.201], [2.818, 1.005, 20.558], [3.082, 4.46, 22.78], [0.349, 9.481, 13.011], [5.62, 8.147, 19.982], [1.669, 2.711, 22.297], [5.308, 6.033, 18.604], [1.716, 4.456, 24.254], [4.024, 7.76, 18.821], [3.084, 0.959, 22.78], [8.33, 4.461, 22.795], [9.775, 0.96, 24.314], [9.445, 2.713, 22.502], [0.421, 9.706, 23.887], [0.043, 6.086, 18.591], [8.332, 0.96, 22.792], [1.715, 0.957, 24.251], [8.042, 4.443, 20.601], [9.372, 4.328, 18.943], [1.666, 6.215, 22.301], [9.773, 7.957, 24.319], [6.918, 2.715, 22.308], [8.102, 9.899, 18.66], [6.617, 6.922, 16.052], [5.569, 0.825, 19.936], [9.804, 2.651, 13.944], [1.668, 9.796, 16.595], [9.66, 7.493, 16.184], [0.089, 0.133, 15.711], [5.542, 0.892, 15.162], [5.283, 0.563, 17.117], [2.637, 0.01, 14.466], [5.818, 9.66, 12.288], [2.655, 5.504, 14.394], [9.125, 4.48, 16.894], [7.342, 10.61, 15.013], [7.424, 7.9, 13.303], [2.258, 9.096, 13.055], [8.975, 9.128, 14.511], [2.678, 3.384, 14.467], [1.264, 1.904, 14.383], [6.763, 4.624, 16.394], [9.579, 4.391, 11.976], [9.321, 7.796, 18.624], [5.006, 8.322, 14.398]]}, "run_times": ["melt and quench of 2 cells with the learned potential PET-MAD, 64 runs (167 atoms): 2,121 to 5,614 s each on 4 vCPUs (AMD EPYC, Intel Xeon).", "r²SCAN relaxation, 128 runs (167 atoms): 525 to 2,650 s each on 16 vCPUs (AMD EPYC, Intel Xeon).", "HSE06 single point, 4 runs (167 atoms): 605 to 1,013 s each on 16 vCPUs (AMD EPYC)."]}